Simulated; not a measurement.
{"material": "amorphous In₀.₈Ta₀.₂O₁.₇ on AlGaAs₂", "family": "amorphous insulators on silicon, germanium and other cubic channels", "design": {"channel": "AlGaAs2", "host": "In", "guest": "Ta", "share": 0.2, "nitrogen": 0}, "what": "one periodic stack of amorphous In₀.₈Ta₀.₂O₁.₇ and AlGaAs₂(001), with two interfaces", "formula": "Al24Ga24In40Ta10As40O97", "method": "A stack is periodic, with two abrupt interfaces on AlGaAs₂(001), and has no native oxide, interlayer, hydrogen or fixed charge. Both of the channel's faces end in Al and Ga. The insulator has just enough extra anions to take the electrons of the faces' cut bonds. The channel is an unstrained, ordered cell of eight atoms, and not a random alloy. The insulator was melted and quenched between the faces by the learned potential PET-MAD, with every mass set to 25 u, under restraints that keep the channel whole, its back bonds free of anions, the anions apart and the film unpolarised. Then r²SCAN relaxed it for up to about eight steps at one k-point, with the channel's inner planes held, and lined up the two sides by the potentials at their atoms. The insulator's edges are medians over 6 cells of the glass alone, which PET-MAD quenched and r²SCAN relaxed. They are from PBE0 with 1/ε∞ of exact exchange, in one snapshot of PET-MAD's zero-point and 300 K vibrations. The channel's edges are HSE06's at r²SCAN's lattice, with the valence edge raised as spin–orbit coupling raises r²SCAN's. The code is our DFT code, but for the channel's lattice and spin–orbit shift and the glass's ε∞, which are VASP's.", "check_against_measurements": {"summary": "This method failed its check, against internal photoemission from one group on 12 channels and photoemission from seven groups on silicon. Between channels, a change in the insulator's conduction edge over the channel's valence edge was 0.68 eV off (root mean square), where 0.5 was allowed and predicting no change gives 0.70. A change of insulator was 0.69 eV off for electrons, against 0.64, and 0.87 for holes, against 0.92. Without silica, both were about twice as far off as predicting no change. Against internal photoemission, the conduction edges of insulators other than silica lay 0.5 eV too low on silicon, on average, and 0.5 eV too high on germanium. Barriers for holes were 0.7 eV too high on average, and Al₂O₃'s and HfO₂'s on silicon 0.9 to 2.3 eV too high. Nine of the alloy channels weren't compared, SiGe among them. The channel's gap, which the barrier for electrons subtracts, is unchecked, as are the density, the permittivity and the bonds.", "properties": {}}, "caveats": ["The potential feels no long-range field, and it sets where the ions near the interface end up, and so the interface's dipole. Melting eight pairs again in r²SCAN moved their mean barriers by up to 0.7 eV, and the standard errors leave that out.", "A stack has a gap if r²SCAN gives it over 0.3 eV at its one k-point. The others are averaged in, and the mean is unsound if they are the majority.", "By our own rule, a cell is partly crystallised if its cations' strongest Bragg peak is over half a perfect crystal's. Glassy ones have 0.15 to 0.4 of it, and some lie between.", "The hybrid's gaps of these glasses can miss those of real films by about 2 eV either way. Silica's is 9.9 eV against a measured 8.9 (Afanas'ev and Stesmans, 2000)."], "this_stack": {"electron_barrier_ev": -1.039, "hole_barrier_ev": 2.851, "r2scan_gap_at_one_k_point_ev": 0.745}, "mean_of_all_stacks": {"electron_barrier_ev": null, "hole_barrier_ev": null, "percent_with_a_gap": 40.0}, "partly_crystallised": false, "strongest_bragg_peak_of_the_cations": 0.338, "mean_atom_of_the_channel_faces": {"bonds_to_insulator_anions": 2.0, "bonds_to_insulator_cations": 0.125, "bonds_along_the_face": 0.0, "share_with_under_four_bonds": 0.0}, "largest_force_left_ev_angstrom": 0.095, "quench_ps": 13.8, "structure_from_learned_potential": {"lattice_angstrom": [[11.347, 0.0, 0.0], [0.0, 11.347, 0.0], [0.0, 0.0, 32.58]], "sites_fractional": [["Al", 0.9817, 0.979, 0.4432], ["Ga", 0.2706, 0.2702, 0.4303], ["Al", 0.0222, 0.5212, 0.4301], ["Ga", 0.2363, 0.7301, 0.4254], ["Al", 0.5094, 0.0273, 0.4429], ["Ga", 0.7248, 0.2146, 0.4351], ["Al", 0.4689, 0.4846, 0.4286], ["Ga", 0.7578, 0.766, 0.4431], ["As", 0.1234, 0.3732, 0.3888], ["As", 0.3837, 0.1271, 0.3912], ["As", 0.1206, 0.8827, 0.3931], ["As", 0.3728, 0.6222, 0.3838], ["As", 0.6247, 0.3699, 0.3936], ["As", 0.8766, 0.1151, 0.3945], ["As", 0.6185, 0.8781, 0.3984], ["As", 0.8691, 0.6314, 0.394], ["Al", 0.9955, 0.2451, 0.349], ["Ga", 0.2521, 0.0023, 0.3495], ["Al", 0.9975, 0.7521, 0.3494], ["Ga", 0.245, 0.4954, 0.345], ["Al", 0.503, 0.2512, 0.3475], ["Ga", 0.7471, 0.9946, 0.3507], ["Al", 0.5054, 0.7556, 0.3489], ["Ga", 0.7506, 0.4999, 0.3504], ["As", 0.1246, 0.125, 0.3048], ["As", 0.3754, 0.375, 0.3048], ["As", 0.1246, 0.625, 0.3048], ["As", 0.3754, 0.875, 0.3048], ["As", 0.6246, 0.125, 0.3048], ["As", 0.8754, 0.375, 0.3048], ["As", 0.6246, 0.625, 0.3048], ["As", 0.8754, 0.875, 0.3048], ["Al", 0.0, 0.0, 0.2612], ["Ga", 0.25, 0.25, 0.2612], ["Al", 0.0, 0.5, 0.2612], ["Ga", 0.25, 0.75, 0.2612], ["Al", 0.5, 0.0, 0.2612], ["Ga", 0.75, 0.25, 0.2612], ["Al", 0.5, 0.5, 0.2612], ["Ga", 0.75, 0.75, 0.2612], ["As", 0.1246, 0.375, 0.2177], ["As", 0.3754, 0.125, 0.2177], ["As", 0.1246, 0.875, 0.2177], ["As", 0.3754, 0.625, 0.2177], ["As", 0.6246, 0.375, 0.2177], ["As", 0.8754, 0.125, 0.2177], ["As", 0.6246, 0.875, 0.2177], ["As", 0.8754, 0.625, 0.2177], ["Al", 0.0, 0.25, 0.1741], ["Ga", 0.25, 0.0, 0.1741], ["Al", 0.0, 0.75, 0.1741], ["Ga", 0.25, 0.5, 0.1741], ["Al", 0.5, 0.25, 0.1741], ["Ga", 0.75, 0.0, 0.1741], ["Al", 0.5, 0.75, 0.1741], ["Ga", 0.75, 0.5, 0.1741], ["As", 0.1246, 0.125, 0.1306], ["As", 0.3754, 0.375, 0.1306], ["As", 0.1246, 0.625, 0.1306], ["As", 0.3754, 0.875, 0.1306], ["As", 0.6246, 0.125, 0.1306], ["As", 0.8754, 0.375, 0.1306], ["As", 0.6246, 0.625, 0.1306], ["As", 0.8754, 0.875, 0.1306], ["Al", 0.003, 0.9985, 0.0857], ["Ga", 0.2541, 0.2487, 0.0851], ["Al", 0.0037, 0.4993, 0.0849], ["Ga", 0.2506, 0.7507, 0.0847], ["Al", 0.5, 0.0015, 0.0857], ["Ga", 0.7526, 0.2503, 0.0849], ["Al", 0.5046, 0.4973, 0.086], ["Ga", 0.7524, 0.7492, 0.0875], ["As", 0.1333, 0.3766, 0.0398], ["As", 0.3838, 0.1286, 0.0399], ["As", 0.1274, 0.8765, 0.0401], ["As", 0.3843, 0.6271, 0.0426], ["As", 0.6325, 0.3772, 0.0404], ["As", 0.8822, 0.1272, 0.0414], ["As", 0.6314, 0.8777, 0.0444], ["As", 0.8841, 0.6351, 0.0437], ["Al", 0.0244, 0.2337, 0.9965], ["Ga", 0.2348, 0.0246, 0.998], ["Al", 0.9877, 0.7687, 0.9938], ["Ga", 0.2913, 0.4775, 0.9986], ["Al", 0.5024, 0.2624, 0.9933], ["Ga", 0.7771, 0.9771, 0.0003], ["Al", 0.5274, 0.7386, 0.0005], ["Ga", 0.7423, 0.532, 0.0012], ["O", 0.1342, 0.4161, 0.6254], ["O", 0.7339, 0.8019, 0.8116], ["O", 0.3228, 0.4944, 0.8605], ["Ta", 0.8918, 0.3656, 0.5138], ["O", 0.204, 0.6621, 0.7155], ["In", 0.1574, 0.1356, 0.5295], ["O", 0.0383, 0.7403, 0.539], ["In", 0.409, 0.5736, 0.6951], ["O", 0.9411, 0.4763, 0.5591], ["O", 0.7443, 0.4592, 0.5066], ["In", 0.1483, 0.1067, 0.9106], ["O", 0.4906, 0.8645, 0.5464], ["In", 0.667, 0.4206, 0.8608], ["O", 0.8242, 0.2618, 0.5639], ["O", 0.8695, 0.5542, 0.6482], ["O", 0.527, 0.5769, 0.4648], ["O", 0.6032, 0.6361, 0.6476], ["In", 0.6585, 0.8076, 0.554], ["O", 0.4452, 0.7965, 0.7941], ["O", 0.5112, 0.3014, 0.8654], ["O", 0.241, 0.7594, 0.8869], ["O", 0.0504, 0.4738, 0.8939], ["O", 0.4944, 0.7698, 0.872], ["O", 0.8711, 0.6326, 0.7899], ["In", 0.8851, 0.1817, 0.8363], ["In", 0.6492, 0.1244, 0.9066], ["In", 0.4869, 0.1107, 0.6231], ["In", 0.9349, 0.4633, 0.7818], ["In", 0.2933, 0.9879, 0.6813], ["In", 0.007, 0.3189, 0.5895], ["O", 0.8923, 0.8778, 0.9758], ["Ta", 0.0238, 0.002, 0.7534], ["Ta", 0.351, 0.8711, 0.5197], ["Ta", 0.6179, 0.5574, 0.5119], ["O", 0.3067, 0.2312, 0.5605], ["Ta", 0.1404, 0.8721, 0.8487], ["O", 0.4096, 0.9665, 0.4769], ["In", 0.9628, 0.4164, 0.6777], ["In", 0.0848, 0.7779, 0.6859], ["O", 0.3318, 0.1611, 0.664], ["O", 0.8356, 0.0601, 0.6361], ["O", 0.7287, 0.0086, 0.9476], ["O", 0.5622, 0.5203, 0.9001], ["O", 0.6833, 0.4108, 0.6317], ["O", 0.5677, 0.4617, 0.7056], ["O", 0.5608, 0.2184, 0.9478], ["Ta", 0.8456, 0.6959, 0.8437], ["O", 0.1169, 0.1278, 0.9753], ["O", 0.0393, 0.9582, 0.8922], ["O", 0.2918, 0.7586, 0.4788], ["In", 0.5565, 0.8183, 0.6642], ["In", 0.203, 0.4973, 0.7511], ["O", 0.9597, 0.4447, 0.4699], ["In", 0.3616, 0.6722, 0.8361], ["In", 0.9279, 0.8849, 0.5233], ["In", 0.3421, 0.359, 0.5174], ["O", 0.3203, 0.4149, 0.7075], ["O", 0.451, 0.3187, 0.6269], ["O", 0.2737, 0.2487, 0.8979], ["O", 0.3851, 0.5596, 0.63], ["In", 0.1703, 0.6437, 0.5111], ["O", 0.8209, 0.5436, 0.8663], ["In", 0.6777, 0.3615, 0.7573], ["In", 0.1424, 0.848, 0.587], ["O", 0.9637, 0.3047, 0.9541], ["In", 0.532, 0.48, 0.6028], ["O", 0.5085, 0.0224, 0.8746], ["O", 0.5518, 0.2318, 0.7465], ["O", 0.1039, 0.9713, 0.8037], ["O", 0.0327, 0.277, 0.526], ["O", 0.7983, 0.4167, 0.7138], ["In", 0.4106, 0.4079, 0.9137], ["In", 0.5704, 0.8913, 0.8274], ["O", 0.2294, 0.4956, 0.5406], ["O", 0.4316, 0.9431, 0.6401], ["O", 0.6604, 0.9154, 0.7115], ["O", 0.3076, 0.2659, 0.8124], ["O", 0.3587, 0.5605, 0.7786], ["O", 0.0386, 0.6868, 0.9548], ["In", 0.3859, 0.1543, 0.8564], ["O", 0.0347, 0.0182, 0.4919], ["In", 0.3093, 0.7874, 0.7526], ["In", 0.8625, 0.9275, 0.9116], ["O", 0.2798, 0.9965, 0.9447], ["O", 0.1146, 0.1681, 0.6], ["In", 0.384, 0.888, 0.9096], ["O", 0.4847, 0.7975, 0.9536], ["In", 0.0205, 0.0853, 0.6457], ["O", 0.7349, 0.6603, 0.7141], ["O", 0.1275, 0.6204, 0.4487], ["O", 0.6051, 0.6302, 0.5639], ["In", 0.1704, 0.3522, 0.8538], ["In", 0.2657, 0.2812, 0.6205], ["In", 0.9364, 0.6289, 0.5936], ["O", 0.0348, 0.4772, 0.7281], ["O", 0.0568, 0.0973, 0.7073], ["O", 0.8049, 0.2405, 0.4842], ["O", 0.944, 0.8641, 0.7373], ["O", 0.426, 0.0084, 0.728], ["O", 0.2742, 0.7404, 0.5593], ["O", 0.6353, 0.6417, 0.9805], ["O", 0.1849, 0.9051, 0.726], ["O", 0.2647, 0.9873, 0.863], ["O", 0.6163, 0.1557, 0.5829], ["In", 0.2311, 0.5703, 0.6007], ["In", 0.4629, 0.2996, 0.6927], ["O", 0.9808, 0.9471, 0.5839], ["O", 0.9235, 0.2696, 0.645], ["Ta", 0.7108, 0.5391, 0.6769], ["O", 0.8331, 0.7666, 0.5747], ["O", 0.2097, 0.7643, 0.8092], ["O", 0.8184, 0.3324, 0.8013], ["O", 0.4014, 0.3689, 0.9781], ["In", 0.7734, 0.8002, 0.749], ["O", 0.7972, 0.3096, 0.887], ["O", 0.5045, 0.442, 0.5368], ["O", 0.5967, 0.4578, 0.803], ["O", 0.7631, 0.7733, 0.892], ["O", 0.9134, 0.0935, 0.7794], ["O", 0.9928, 0.7638, 0.8529], ["O", 0.8809, 0.8674, 0.4592], ["O", 0.6157, 0.0254, 0.7857], ["O", 0.6186, 0.1173, 0.4653], ["O", 0.7009, 0.7122, 0.4942], ["O", 0.2819, 0.5259, 0.9446], ["In", 0.4225, 0.4071, 0.8113], ["O", 0.2451, 0.2232, 0.4823], ["O", 0.6016, 0.1526, 0.6743], ["O", 0.7852, 0.0591, 0.8688], ["O", 0.0426, 0.2187, 0.8675], ["O", 0.426, 0.7513, 0.7016], ["O", 0.1054, 0.4446, 0.804], ["In", 0.7144, 0.1348, 0.5298], ["In", 0.7403, 0.2332, 0.6255], ["Ta", 0.9062, 0.4104, 0.9162], ["O", 0.0983, 0.6849, 0.6226], ["Ta", 0.8385, 0.9013, 0.6174], ["O", 0.3703, 0.3904, 0.4523], ["O", 0.9159, 0.819, 0.6571], ["O", 0.7634, 0.9614, 0.5396], ["O", 0.6716, 0.8749, 0.6177], ["In", 0.6082, 0.6902, 0.9173], ["O", 0.1457, 0.9285, 0.6454], ["In", 0.1535, 0.6187, 0.9164], ["O", 0.816, 0.4985, 0.951], ["O", 0.2387, 0.971, 0.5454], ["Ta", 0.5766, 0.0572, 0.7319]]}, "structure_after_r2scan": {"lattice_angstrom": [[11.347, 0.0, 0.0], [0.0, 11.347, 0.0], [0.0, 0.0, 32.58]], "sites_fractional": [["Al", 0.976, 0.9732, 0.4445], ["Ga", 0.2663, 0.2672, 0.4305], ["Al", 0.0169, 0.5179, 0.4305], ["Ga", 0.2315, 0.7265, 0.4264], ["Al", 0.5042, 0.0243, 0.4438], ["Ga", 0.7187, 0.2095, 0.4361], ["Al", 0.4651, 0.4801, 0.4294], ["Ga", 0.752, 0.7618, 0.4444], ["As", 0.1205, 0.3716, 0.3896], ["As", 0.3804, 0.1251, 0.392], ["As", 0.1179, 0.8806, 0.3945], ["As", 0.3699, 0.6205, 0.3852], ["As", 0.6231, 0.3677, 0.395], ["As", 0.873, 0.1126, 0.3959], ["As", 0.6149, 0.8758, 0.3996], ["As", 0.8647, 0.6302, 0.395], ["Al", 0.9932, 0.2431, 0.3492], ["Ga", 0.2498, 0.0002, 0.3493], ["Al", 0.9954, 0.7502, 0.3496], ["Ga", 0.2432, 0.4936, 0.3452], ["Al", 0.5011, 0.2495, 0.3479], ["Ga", 0.7451, 0.9928, 0.3507], ["Al", 0.5026, 0.7533, 0.3491], ["Ga", 0.7488, 0.4981, 0.3501], ["As", 0.1246, 0.125, 0.3048], ["As", 0.3754, 0.375, 0.3048], ["As", 0.1246, 0.625, 0.3048], ["As", 0.3754, 0.875, 0.3048], ["As", 0.6246, 0.125, 0.3048], ["As", 0.8754, 0.375, 0.3048], ["As", 0.6246, 0.625, 0.3048], ["As", 0.8754, 0.875, 0.3048], ["Al", 0.0, 0.0, 0.2612], ["Ga", 0.25, 0.25, 0.2612], ["Al", 0.0, 0.5, 0.2612], ["Ga", 0.25, 0.75, 0.2612], ["Al", 0.5, 0.0, 0.2612], ["Ga", 0.75, 0.25, 0.2612], ["Al", 0.5, 0.5, 0.2612], ["Ga", 0.75, 0.75, 0.2612], ["As", 0.1246, 0.375, 0.2177], ["As", 0.3754, 0.125, 0.2177], ["As", 0.1246, 0.875, 0.2177], ["As", 0.3754, 0.625, 0.2177], ["As", 0.6246, 0.375, 0.2177], ["As", 0.8754, 0.125, 0.2177], ["As", 0.6246, 0.875, 0.2177], ["As", 0.8754, 0.625, 0.2177], ["Al", 0.0, 0.25, 0.1741], ["Ga", 0.25, 0.0, 0.1741], ["Al", 0.0, 0.75, 0.1741], ["Ga", 0.25, 0.5, 0.1741], ["Al", 0.5, 0.25, 0.1741], ["Ga", 0.75, 0.0, 0.1741], ["Al", 0.5, 0.75, 0.1741], ["Ga", 0.75, 0.5, 0.1741], ["As", 0.1246, 0.125, 0.1306], ["As", 0.3754, 0.375, 0.1306], ["As", 0.1246, 0.625, 0.1306], ["As", 0.3754, 0.875, 0.1306], ["As", 0.6246, 0.125, 0.1306], ["As", 0.8754, 0.375, 0.1306], ["As", 0.6246, 0.625, 0.1306], ["As", 0.8754, 0.875, 0.1306], ["Al", 0.0017, 0.9986, 0.0861], ["Ga", 0.2522, 0.2501, 0.0858], ["Al", 0.0015, 0.5004, 0.0855], ["Ga", 0.249, 0.7514, 0.0859], ["Al", 0.4983, 0.0024, 0.0863], ["Ga", 0.7504, 0.2513, 0.0861], ["Al", 0.5037, 0.4975, 0.0861], ["Ga", 0.7516, 0.7492, 0.0881], ["As", 0.1285, 0.3765, 0.0407], ["As", 0.3809, 0.1293, 0.0405], ["As", 0.1251, 0.875, 0.0406], ["As", 0.3802, 0.6274, 0.0436], ["As", 0.6309, 0.376, 0.0403], ["As", 0.8765, 0.1263, 0.043], ["As", 0.6279, 0.8767, 0.0454], ["As", 0.8812, 0.6345, 0.0435], ["Al", 0.0176, 0.2321, 0.9995], ["Ga", 0.2299, 0.0258, 0.0001], ["Al", 0.9815, 0.7714, 0.995], ["Ga", 0.2846, 0.4788, 0.0008], ["Al", 0.4962, 0.2638, 0.9944], ["Ga", 0.7706, 0.9784, 0.0021], ["Al", 0.5232, 0.738, 0.0021], ["Ga", 0.7387, 0.5311, 0.0014], ["O", 0.119, 0.4114, 0.6269], ["O", 0.7174, 0.7986, 0.8123], ["O", 0.3104, 0.4944, 0.8631], ["Ta", 0.8843, 0.361, 0.5134], ["O", 0.1747, 0.6562, 0.7192], ["In", 0.1492, 0.1309, 0.5287], ["O", 0.0253, 0.7309, 0.5407], ["In", 0.4103, 0.5627, 0.6934], ["O", 0.9318, 0.4663, 0.5609], ["O", 0.7354, 0.453, 0.5097], ["In", 0.1381, 0.1074, 0.9132], ["O", 0.4784, 0.8596, 0.5499], ["In", 0.6555, 0.4205, 0.8619], ["O", 0.814, 0.2534, 0.5659], ["O", 0.8633, 0.5546, 0.6489], ["O", 0.5184, 0.5719, 0.467], ["O", 0.5725, 0.6138, 0.6504], ["In", 0.6467, 0.8021, 0.5565], ["O", 0.4263, 0.798, 0.7971], ["O", 0.4961, 0.3019, 0.8651], ["O", 0.2312, 0.7622, 0.8893], ["O", 0.0421, 0.4707, 0.8971], ["O", 0.4841, 0.7691, 0.874], ["O", 0.856, 0.637, 0.7874], ["In", 0.8701, 0.183, 0.8376], ["In", 0.6376, 0.1228, 0.9081], ["In", 0.4816, 0.0991, 0.627], ["In", 0.9203, 0.4639, 0.7797], ["In", 0.2847, 0.9842, 0.6852], ["In", 0.9923, 0.3058, 0.5904], ["O", 0.8852, 0.8805, 0.9773], ["Ta", 0.0143, 0.0004, 0.7558], ["Ta", 0.3429, 0.8713, 0.5207], ["Ta", 0.6099, 0.5536, 0.5134], ["O", 0.2922, 0.2326, 0.5614], ["Ta", 0.1295, 0.8734, 0.8509], ["O", 0.4041, 0.9668, 0.4793], ["In", 0.9735, 0.4235, 0.6737], ["In", 0.0713, 0.7791, 0.688], ["O", 0.3208, 0.1562, 0.6663], ["O", 0.8261, 0.0568, 0.6385], ["O", 0.7191, 0.011, 0.9496], ["O", 0.5516, 0.5173, 0.9023], ["O", 0.6771, 0.4077, 0.6331], ["O", 0.5647, 0.4507, 0.7078], ["O", 0.5475, 0.2261, 0.9466], ["Ta", 0.8317, 0.6972, 0.8439], ["O", 0.1115, 0.1281, 0.978], ["O", 0.029, 0.9593, 0.8944], ["O", 0.2847, 0.7573, 0.4809], ["In", 0.5548, 0.8054, 0.6713], ["In", 0.1912, 0.492, 0.7532], ["O", 0.9519, 0.4414, 0.4705], ["In", 0.3468, 0.6731, 0.8395], ["In", 0.9173, 0.8801, 0.5252], ["In", 0.3318, 0.3573, 0.5174], ["O", 0.318, 0.4113, 0.7123], ["O", 0.4459, 0.3078, 0.6293], ["O", 0.2607, 0.2496, 0.8991], ["O", 0.3624, 0.5323, 0.6312], ["In", 0.1624, 0.6419, 0.5118], ["O", 0.8092, 0.5439, 0.8645], ["In", 0.6629, 0.3669, 0.759], ["In", 0.1329, 0.8456, 0.5893], ["O", 0.9521, 0.2968, 0.9565], ["In", 0.5196, 0.472, 0.6037], ["O", 0.4953, 0.0229, 0.8767], ["O", 0.5417, 0.2313, 0.7501], ["O", 0.0954, 0.9743, 0.806], ["O", 0.0223, 0.2683, 0.5274], ["O", 0.7914, 0.4417, 0.7194], ["In", 0.4, 0.4047, 0.9159], ["In", 0.5557, 0.8898, 0.8288], ["O", 0.2184, 0.4925, 0.5415], ["O", 0.428, 0.9348, 0.6473], ["O", 0.6491, 0.914, 0.7175], ["O", 0.2903, 0.2688, 0.8137], ["O", 0.3411, 0.5636, 0.7819], ["O", 0.0295, 0.6919, 0.9549], ["In", 0.3716, 0.1544, 0.8571], ["O", 0.0277, 0.0111, 0.494], ["In", 0.2927, 0.7723, 0.755], ["In", 0.8517, 0.9271, 0.9134], ["O", 0.2728, 0.9984, 0.9465], ["O", 0.1057, 0.1633, 0.6035], ["In", 0.3757, 0.8888, 0.912], ["O", 0.4777, 0.7971, 0.9554], ["In", 0.0105, 0.0822, 0.6488], ["O", 0.7075, 0.6792, 0.7056], ["O", 0.122, 0.6168, 0.4499], ["O", 0.5946, 0.6249, 0.5659], ["In", 0.1556, 0.3554, 0.855], ["In", 0.2581, 0.2775, 0.6216], ["In", 0.9293, 0.6246, 0.5913], ["O", 0.0334, 0.4325, 0.73], ["O", 0.0499, 0.0943, 0.7099], ["O", 0.7982, 0.235, 0.4857], ["O", 0.9348, 0.8623, 0.7403], ["O", 0.414, 0.0119, 0.7328], ["O", 0.2615, 0.7362, 0.562], ["O", 0.6311, 0.6415, 0.9815], ["O", 0.1759, 0.9004, 0.7291], ["O", 0.253, 0.9894, 0.865], ["O", 0.6075, 0.1452, 0.5856], ["In", 0.2165, 0.5698, 0.6005], ["In", 0.4524, 0.2901, 0.6951], ["O", 0.971, 0.9397, 0.5861], ["O", 0.9109, 0.2698, 0.6482], ["Ta", 0.7065, 0.5324, 0.6766], ["O", 0.8205, 0.7613, 0.5777], ["O", 0.1929, 0.7619, 0.8121], ["O", 0.8043, 0.3331, 0.8017], ["O", 0.3938, 0.3702, 0.9805], ["In", 0.7672, 0.7879, 0.7502], ["O", 0.7829, 0.3066, 0.8878], ["O", 0.4945, 0.4376, 0.5388], ["O", 0.5822, 0.4629, 0.8051], ["O", 0.7525, 0.7719, 0.8925], ["O", 0.9036, 0.092, 0.7817], ["O", 0.9778, 0.7675, 0.8534], ["O", 0.8736, 0.8638, 0.4617], ["O", 0.6021, 0.0302, 0.7907], ["O", 0.613, 0.1129, 0.4678], ["O", 0.6935, 0.7085, 0.4966], ["O", 0.2736, 0.5266, 0.9467], ["In", 0.4091, 0.4083, 0.8132], ["O", 0.2373, 0.2199, 0.4827], ["O", 0.5931, 0.1475, 0.6783], ["O", 0.7746, 0.0578, 0.8706], ["O", 0.0234, 0.2268, 0.8711], ["O", 0.4122, 0.739, 0.7048], ["O", 0.0874, 0.4559, 0.807], ["In", 0.7036, 0.1296, 0.5309], ["In", 0.7318, 0.2282, 0.6265], ["Ta", 0.8994, 0.3998, 0.9173], ["O", 0.0849, 0.6814, 0.6247], ["Ta", 0.8263, 0.8977, 0.6193], ["O", 0.3656, 0.3865, 0.4533], ["O", 0.9049, 0.8208, 0.6599], ["O", 0.7542, 0.9572, 0.5447], ["O", 0.661, 0.8636, 0.6223], ["In", 0.5975, 0.6879, 0.9187], ["O", 0.1381, 0.9246, 0.6481], ["In", 0.1448, 0.6177, 0.9183], ["O", 0.811, 0.4925, 0.9509], ["O", 0.2297, 0.9684, 0.5475], ["Ta", 0.5659, 0.0561, 0.7361]]}, "definitions": "The barrier for holes is the channel's valence edge less the insulator's, and that for electrons is the insulator's conduction edge less the channel's. By our own rule, the glass's valence edge passes over one filled level for every 20 anions, which in oxides usually puts it 0.2 to 0.7 eV under the highest, and with nitrogen can put it further. Its conduction edge passes over up to as many empty levels that are spread over fewer than ten atoms.", "notes_on_the_results": {"why_null": "Most of this design's stacks have no gap, so charge can cross their interfaces and pin the line-up. The mean barriers are left null, as are those of each stack with no gap."}, "run_times": ["r²SCAN and HSE06 on the channel's crystal in our DFT code (8 atoms): 41 s on 16 vCPUs (AMD EPYC).", "melt, quench and vibrations of the glass with PET-MAD, 6 runs (108 atoms): 2,632 to 2,988 s each on 4 vCPUs (AMD EPYC).", "r²SCAN relaxation of the glass in our DFT code, 6 runs (108 atoms): 119 to 1,068 s each on 16 vCPUs (AMD EPYC, Intel Xeon).", "levels of the glass in our DFT code, once with HSE06 and twice with dielectric-dependent PBE0, 6 runs (108 atoms): 270 to 510 s each on 16 vCPUs (AMD EPYC, Intel Xeon).", "melt and quench of the insulator on the channel with PET-MAD, 10 runs (235 atoms): 576 to 1,310 s each on 16 vCPUs (AMD EPYC, Intel Xeon).", "r²SCAN relaxation of the stack in our DFT code, 10 runs (235 atoms): 218 to 436 s each on 16 vCPUs (AMD EPYC, Intel Xeon)."]}